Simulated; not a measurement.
{"formula": "SrMgAu2Al", "space_group": "I-4m2", "property": "optical response and colour of a metal", "method": {"name": "r²SCAN", "program": "dft", "known_error": "In our tests on 21 metals, its reflectance near 633 nm missed the measured one by 4 percentage points in the median, but by 19 to 28 in copper, TiN and AuAl₂, and in an earlier test by 38 in VN."}, "notes": ["The spectrum is that of independent particles, without local fields or spin–orbit coupling. The free electrons' damping isn't calculated, but taken as 0.1 eV. The transitions between bands are smeared by 0.1 eV, and their lifetimes, which would smooth peaks and dips, are left out.", "A reflectance is a flat surface's at normal incidence, and the colour is that of its mirror reflection in daylight. They and ε are means over polarisations. The film is free-standing and has that mean ε, and the sunlight is AM1.5G. The sphere is far smaller than the wavelength, and a value for a range is a mean over photon energy. The dip is the lowest clear local minimum from 390 to 750 nm, and its place is only rough.", "r²SCAN puts the filled d bands of Au too high, so any transitions from them begin too low, in a true metal by some tenths of an eV.", "The lowest plasmon is taken as the first energy at which ε₁ rises through zero with an ε₂ under 2, or under 5 if that zero is sharp. The strongest peak of energy loss can lie far higher. Over 8 eV ε₁ often grazes zero, so the plasmon can be many eV wide, and another zero could have counted. Its energy hasn't been tested against measurement."], "values": {"unscreened_plasma_energy_of_free_electrons_eV": 5.48, "least_unscreened_plasma_energy_over_polarisations_eV": 4.5, "polarisation_of_plasmon_and_onset": "across c", "lowest_plasmon_eV": 8.66, "interband_onset_eV": null, "reflectance_percent": {"450 nm": 60, "550 nm": 71, "633 nm": 78, "650 nm": 79}, "permittivity_at_633_nm": {"ε1": -18, "ε2": 12}, "dip_in_reflectance": {"wavelength_nm": 440, "reflectance_percent": 56}, "interband_ε2": {"0.5 eV": 75, "0.75 eV": 31, "1 eV": 35, "1.25 eV": 30, "1.5 eV": 23, "2 eV": 10, "3 eV": 6.2, "5 eV": 4.6}, "plasmonic_quality_−ε1/ε2_at_633_nm": 1.6, "colour_CIELAB": {"L*": 88, "a*": 0, "b*": 9, "C*": 9}, "sunlight_absorbed_by_an_opaque_piece_percent": 27, "daylight_through_a_10_nm_film_percent": 36, "width_of_hyperbolic_range_eV": 0.0, "absorption_of_a_small_sphere_in_water_um2_per_um3": {"400 to 700 nm": 26, "700 to 1350 nm": 4.0}, "mean_interband_ε2_from_800_to_2500_nm": 35}, "structure": {"cell": {"a": 4.358, "c": 11.826}, "sites": [["Sr", "2a", 0, 0, 0], ["Mg", "2c", 0, 0.5, 0.25], ["Au", "4e", 0, 0, 0.3794], ["Al", "2d", 0, 0.5, 0.75]], "relaxed_in": "r²SCAN", "starting_structure": "a calculated one from the Alexandria database"}, "ground_state": {"method": "r²SCAN", "program": "dft", "energy_above_hull_meV_per_atom": 7, "magnetic_order": "none"}, "notes_on_the_results": {"notes": ["The free electrons' plasma energy is 5.48 eV (5.9 across c and 4.5 along c). The plasmon is given for light polarised across c, where the crystal conducts best. That polarisation's ε₁ first rises through zero at 4.32 eV, but with an ε₂ of 3.1 that is too damped to count as a plasmon. With such a loss a zero counts only if its width is under a fifth of its energy, and this one's width is 2.06 eV. The lowest zero that is sharp, or has little loss, is the plasmon at 8.66 eV. By axis, the lowest plasmons are: none under 8 eV (a zero at 4.32 eV is too damped) across c and 7.92 eV (a zero at 0.78 eV is too damped) along c.", "Up to 8 eV, the mean ε₂ of the transitions between bands has a local peak of 4.7 at 5.2 eV. For light polarised across c, the ε₂ of the transitions between bands is already over 1 at 0.3 eV, the lowest energy that is looked at, so no onset is given. A clear window, in which it stays under 1 just above the plasmon, is looked for only where the plasmon lies under 5 eV.", "At 633 nm, depending on the polarisation, it reflects 76% across c and 83% along c, a contrast of 8 points by the unrounded values.", "Between 0.5 and 5 eV, a small sphere of it in water absorbs with its most prominent peak at 3.61 eV, where its cross-section for each volume is 98 μm² per μm³ and ε is −2.5 + 3.5i for the polarisation that absorbs most. The sphere's plasmon needs ε₁ near −3.5 and a small ε₂.", "From 4.32 eV to 5.34 eV, ε₁ is negative for one polarisation and positive for another, and that is the widest of several such stretches. But to count as hyperbolic it has to be larger in size than ε₂ in both, and no such range is 0.05 eV wide. Within that stretch it comes nearest at 4.64 eV, where ε is 0.92 + 3.7i across c and −1.1 + 4.3i along c."]}, "run_times": {"this_property": ["r²SCAN single point with independent-particle optics (5 atoms, 512 k-points, 71 bands, k·p interpolation between the k-points): 50 s on 4 vCPUs (AMD EPYC)."]}}